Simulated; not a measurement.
{"formula": "Ca2Pd2Au", "space_group": "C2/c", "property": "Bader charges", "method": {"name": "r²SCAN, with Bader's analysis of the density", "program": "our DFT code", "known_error": "In our tests on over 100 crystals, our DFT code's and VASP's mean charges of an element differed by 0.01 e in the median, and by about 0.3 e at most, in perchlorates, where our DFT code's match a calculation with all the electrons."}, "notes": ["A Bader charge is not an oxidation state: in a salt it's usually smaller, and in an alloy it also counts how the atoms share the space.", "Our own script averages the atoms' charges, and gives any maximum of the density on a bond between two like atoms of a non-metal or metalloid to those atoms.", "Electrons between the atoms, as in an electride, count as an atom's unless the density has a maximum there.", "The values leave out spin–orbit coupling."], "structure": {"cell": {"a": 9.747, "b": 5.578, "c": 8.154, "beta": 106.29}, "sites": [["Ca", "8f", 0.151, 0.143, 0.1507], ["Pd", "8f", 0.1303, 0.3694, 0.4978], ["Au", "4e", 0, 0.6976, 0.25]], "relaxed_in": "r²SCAN", "starting_structure": "a calculated one from the Alexandria database"}, "values": {"mean_charges_e": {"Ca": 1.38, "Pd": -0.88, "Au": -1.0}, "mean_basin_volumes_Å3": {"Ca": 13.9, "Pd": 25.0, "Au": 28.7}}, "ground_state": {"method": "r²SCAN", "program": "our DFT code", "energy_above_hull_meV_per_atom": 12, "magnetic_order": "none"}, "run_times": {"this_property": ["Our DFT code, r²SCAN single point with Bader charges (10 atoms, 450 k-points): 12 s on 16 vCPUs (AMD EPYC)."]}}